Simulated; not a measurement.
{"formula": "NdBi2O4Br", "space_group": "P4/mmm", "property": "point defect", "of": {"defect": "O vacancy"}, "method": {"name": "DD-RSH-CAM supercell at one k-point, with the atoms held where r²SCAN left them after a search in PBEsol, and corrected for its size", "program": "VASP 6.6.1, with our DFT code for the band gap and the permittivities, and pydefect 0.10.1 for the correction", "known_error": "Seven anion vacancies' levels were 0.2 eV from measured ones on average."}, "notes": ["Charges from +2 to 0 were calculated, in a supercell of 64 atoms whose images lie 11.2 Å apart. There, at one mean-value k-point, away from Γ, VASP relaxed six defect structures with PBEsol, and then, with r²SCAN, the best at each charge that the defect held. A relaxation stops, often at its first step in the second functional, once it is predicted to gain under 4 meV more in the first or 8 meV in the second, and that gain is counted. One that runs out of steps may have up to 50 meV left. The size correction (after Kumagai and Oba) uses a static permittivity of 15 to 35 by axis.", "VASP then ran DD-RSH-CAM on three of the defect's structures and on the perfect cell, with the atoms held. Those are the states that were stable in r²SCAN or might become so, and the hybrid hasn't tested any other charge. The valence-band top is the perfect cell's highest level, moved by r²SCAN's step from its k-point to the true top, and the gap of 2.7 eV is DD-RSH-CAM's by our DFT code. These values leave out spin–orbit coupling, which narrows the ground state's gap by 0.17 eV. The 4f electrons of Nd are held in the core, so any band edge, level or trapping that they would bring is left out. DD-RSH-CAM's share of exact exchange falls from 100% at short range to 18% at long range, which is the inverse of the crystal's electronic permittivity, and is half way between at 0.4 Å.", "The remaining notes are on the crystal's structure and ground state.", "Nd is calculated as trivalent, with its 4f electrons held in the core, so their moment and levels are left out. Its PAW file is pslibrary's, regenerated with an added f projector that was set by agreement with VASP.", "The gap in r²SCAN is typically 20 to 30% too narrow, by our tests.", "With spin–orbit coupling a gap in r²SCAN is usually too narrow, so it needn't be nearer the real one than the gap without.", "The ground state's values with spin–orbit coupling are our DFT code's without it, plus the changes that VASP finds in r²SCAN, since our DFT code can't add it with our PAW files that hold 4f electrons in the core."], "caution": "Some of these results are doubtful; see the notes after them.", "structure": {"cell": {"a": 3.945, "c": 9.344}, "sites": [["Nd", "1a", 0, 0, 0], ["Bi", "2h", 0.5, 0.5, 0.272], ["O", "4i", 0, 0.5, 0.1571], ["Br", "1b", 0, 0, 0.5]], "relaxed_in": "r²SCAN", "starting_structure": "a measured one from the Crystallography Open Database"}, "values": {"host_band_gap_eV": 2.67, "stable_charges": [2, 1, 0], "further_charges_may_be_stable": true, "transition_levels": [{"charges": "+2/+1", "above_valence_band_eV": 2.65, "below_conduction_band_eV": 0.02, "kind": "shallow donor"}, {"charges": "+1/0", "above_valence_band_eV": 2.67, "below_conduction_band_eV": 0.0, "kind": "shallow donor"}]}, "ground_state": {"method": "r²SCAN", "program": "our DFT code", "energy_above_hull_meV_per_atom": 0, "magnetic_order_without_4f_moments": "none"}, "notes_on_the_results": {"notes": ["As the Fermi level rises through the gap, the defect's charge goes from +2 to +1, then 0. (+2/+1) is shallow: no deeper state of its electron was found, and a hydrogen-like model with a calculated band mass of 0.28 free-electron masses binds it by roughly 0.021 eV. (+1/0) is shallow: no deeper state of its electron was found, and a hydrogen-like model with a calculated band mass of 0.28 free-electron masses binds it by under 0.01 eV. No negative state was found to be stable in the gap.", "Counting from the valence-band top, the study from r²SCAN's energies, in HSE06's gap of 2.1 eV, has (+2/+1) shallow, about 0.021 eV from the conduction-band bottom by a hydrogen-like model; (+1/0) shallow, under 0.01 eV from the conduction-band bottom by a hydrogen-like model.", "At a charge of +2, its 2 nearest Bi (at first 2.25 Å away) move about 0.35 Å outwards, and its 2 nearest Nd (at first 2.46 Å away) move about 0.15 Å outwards.", "No run was made at a negative charge, since the search stops where PBEsol shows no level of the defect's own for more electrons, so such a state isn't ruled out.", "A shallow level's depth isn't the hybrid's own, since the model takes its mass and permittivity from the study in r²SCAN. In our tests on nine oxides of Zn, Cd or main-group metals, DD-RSH-CAM's gap was always wider than the measured one, by 0.7 eV on average. So this gap may be too wide, and levels may lie nearer one edge or both than is given.", "The remaining notes are on the crystal's structure and ground state.", "The ground state's band edges weren't searched for again with spin–orbit coupling, so its gap with that may be too wide."]}, "run_times": {"this_property": ["Our DFT code, r²SCAN DFPT permittivity and Born charges with their ground state (8 atoms, 100 k-points, 400-point k-mesh for the field's response in a reduced basis, 1,176-point k-mesh for the sum of the electric susceptibility): 2.1 min on 4 vCPUs (AMD EPYC).", "Our DFT code, RPA@r²SCAN dielectric matrix at one q-point with its ground state (8 atoms, 4 k-points, 1,305 empty bands, 150 eV screening cutoff): 17 s on 16 vCPUs (Intel Xeon).", "Our DFT code, DD-RSH-CAM single point (8 atoms, 64 k-points): 28 s on 16 vCPUs (Intel Xeon).", "Our DFT code, DD-RSH-CAM's screened stand-in single point with band energies (8 atoms, 64 k-points, bands at 1 k-point): 30 s on 16 vCPUs (Intel Xeon).", "Our DFT code, r²SCAN single point, 2 runs (8 atoms): 5 s (64 k-points) and 6 s (256 k-points) on 4 vCPUs (Intel Xeon).", "Our DFT code, HSE06 single point with band energies (8 atoms, 64 k-points, bands at 1 k-point): 20 s on 16 vCPUs (Intel Xeon).", "Our DFT code, r²SCAN single point with band energies (8 atoms, 128 k-points, bands at 4 k-points): 5 s on 4 vCPUs (AMD EPYC).", "Our DFT code, r²SCAN DFPT Γ-point phonons, permittivity and Born charges with their ground state (8 atoms, 100 k-points, 400-point k-mesh for the field's response in a reduced basis, 1,176-point k-mesh for the sum of the electric susceptibility): 61 s on 16 vCPUs (AMD EPYC).", "pydefect, finite-size charge corrections, 8 runs: 2 to 3 s each on 4 vCPUs (Intel Xeon), summing to 20 s.", "Its runs, timed or not, include those on the perfect crystal, and the semilocal search for the defect's structures."]}}